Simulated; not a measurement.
{"formula": "LaNi12B6", "space_group": "Cmc2_1", "property": "relaxed structure and ground state", "method": {"name": "LDA", "program": "dft", "in_general": "The crystal is relaxed with density functional theory in a plane-wave PAW code, using LDA, the local density approximation, with spin. DFT starts from a learned potential's guess (PET-MAD or PET-OMat) where that lies near the starting structure, and from the starting structure too where the guess goes far. A few collinear magnetic orders are tried wherever a moment survives, and the relaxation keeps the starting symmetry unless such an order lowers it. All this is at 0 K, for perfectly ordered crystals, without zero-point energy, spin–orbit coupling, a Hubbard U or long-range dispersion forces.", "caveats": ["Its PAW files were made for PBE, and in tests two programs' LDA formation energies typically differed by 0.01 eV per atom, and by 0.02 in oxides."]}, "structure": {"cell": {"a": 9.413, "b": 7.253, "c": 10.853}, "sites": [["La", "4a", 0, 0.1682, 0.0002], ["Ni", "4a", 0, 0.2219, 0.4006], ["Ni", "4a", 0, 0.4316, 0.5835], ["Ni", "8b", 0.1336, 0.0118, 0.2452], ["Ni", "8b", 0.1325, 0.3283, 0.7644], ["Ni", "8b", 0.1325, 0.341, 0.225], ["Ni", "8b", 0.1818, 0.1883, 0.5629], ["Ni", "8b", 0.1906, 0.4654, 0.4327], ["B", "4a", 0, 0.1648, 0.6665], ["B", "4a", 0, 0.4849, 0.3386], ["B", "8b", 0.2061, 0.1924, 0.3781], ["B", "8b", 0.214, 0.4624, 0.6144]], "relaxed_in": "LDA", "starting_structure": "a measured one from the Crystallography Open Database", "before_relaxation": {"space_group": "Cmc2_1", "cell": {"a": 9.598, "b": 7.414, "c": 11.075}, "sites": [["La", "4a", 0, 0.1672, 0], ["Ni", "4a", 0, 0.2219, 0.3993], ["Ni", "4a", 0, 0.4324, 0.5837], ["Ni", "8b", 0.1322, 0.0126, 0.2455], ["Ni", "8b", 0.1316, 0.3267, 0.7647], ["Ni", "8b", 0.133, 0.3425, 0.225], ["Ni", "8b", 0.182, 0.1872, 0.5621], ["Ni", "8b", 0.1919, 0.4661, 0.4317], ["B", "4a", 0, 0.167, 0.667], ["B", "4a", 0, 0.486, 0.34], ["B", "8b", 0.205, 0.197, 0.376], ["B", "8b", 0.216, 0.457, 0.614]]}}, "values": {"volume_Å3_per_atom": 9.75, "density_g_per_cm3": 8.14, "formation_energy_eV_per_atom": -0.457, "band_gap_eV": 0.0, "magnetic_order": "none"}, "measured": ["Measured at an unlisted temperature: a = 9.598 Å, b = 7.414 Å and c = 11.075 Å (Izvestiya Akademii Nauk SSSR, Neorganicheskie Materialy 26, 2220, 1990; COD 1511616). The relaxed volume is 6.0% smaller. In the measured cell, the relaxed fractional coordinates put every atom within 0.05 Å of its measured place."], "notes_on_the_results": {"notes": ["Relaxed LaNi₁₂B₆: space group Cmc2_1, 38 atoms in the primitive cell, 9.75 Å³ per atom, 8.14 g/cm³", "Neighbours: La has 18 Ni at 3.01 to 3.31 Å and 6 B at 3.02 to 3.23 Å [4 more B at 3.52 to 3.57 Å]. Ni1 has 3 B (2 at 1.97 and 1 at 2.02 Å), 9 Ni at 2.44 to 2.60 Å and 1 La at 3.03 Å. Ni2 has 3 B (2 at 2.05 and 1 at 2.13 Å), 9 Ni at 2.44 to 2.58 Å and 1 La at 3.04 Å [1 more B at 2.69 Å]. Ni3 has 3 B (1 at 1.99, 1 at 2.03 and 1 at 2.06 Å), 8 Ni at 2.40 to 2.64 Å and 2 La at 3.15 and 3.31 Å. Ni4 has 4 B at 1.96 to 2.05 Å, 8 Ni at 2.42 to 2.57 Å and 1 La at 3.07 Å. Ni5 has 3 B (1 at 2.02, 1 at 2.04 and 1 at 2.10 Å), 9 Ni at 2.40 to 2.58 Å and 1 La at 3.01 Å. Ni6 and Ni7 have 4 B at 1.98 to 2.09 Å, 7 Ni at 2.42 to 2.64 Å and 2 La at 3.16 to 3.29 Å [more Ni from 3.26 Å]. B1, B2, B3 and B4 have 7 Ni at 1.96 to 2.13 Å and 1 La at 3.02 to 3.23 Å.", "Formation energy: −0.457 eV per atom, from double hcp La (space group P6_3/mmc), ferromagnetic fcc Ni (space group Fm-3m) and α-rhombohedral B (space group R-3m).", "Magnetism: no moments. No lower state came from starting with parallel or opposed spins.", "Band gap (LDA): none, so it is a metal. The density of states at the Fermi level, averaged over about 0.1 eV, is 0.44 per eV per atom."]}, "run_times": {"this_calculation": ["The learned potential PET-OMat, first guess at the structure, which DFT may not use (38 atoms): 15 s on 4 vCPUs (AMD EPYC).", "LDA single point, 2 runs (38 atoms): 40 s (96 k-points, light settings) and 58 s (32 k-points, spin-polarised) on 4 vCPUs (AMD EPYC).", "LDA single point, 13 runs: from 28 s (38 atoms, 96 k-points, spin-polarised, light settings) to 82 s (76 atoms, 48 k-points, spin-polarised, light settings) on 16 vCPUs, summing to 9.8 min.", "LDA relaxation (38 atoms, 100 k-points, 4 steps): 51 s on 16 vCPUs (AMD EPYC).", "LDA single point with band energies (38 atoms, 144 k-points, bands at 129 k-points): 87 s on 16 vCPUs (AMD EPYC).", "Together these used 3.4 vCPU-hours."]}}